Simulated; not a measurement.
{"formula": "C7H6BrN3O", "space_group": "P-1", "property": "relaxed structure and formation energy", "method": {"name": "r²SCAN+rVV10", "program": "dft", "known_error": "On molecular and organic crystals with hydrogen in our tests, none with a Hubbard U, it put 14 formation energies 0.1 eV per atom below their measured enthalpies, and made volumes 5% too small, on average. Its competing phases and elements may have used any of our builds. Put on one zero, their energies agreed within 0.13 meV per atom in nine of ten, but about one magnetic run in fifty ended in another state."}, "notes": ["DFT took every step of the relaxation. No distortion of lower symmetry was looked for, except any that an order of spins or orbitals brings, so the crystal may be unstable against one.", "The hull is built from a list of measured and predicted phases of these elements, in the same method. Most of those were relaxed by a learned potential and then loosely by DFT, which in a few left the potential's cell as it was.", "The formation energy leaves out zero-point energy, which matters with so much hydrogen, and in our tests those of compounds rich in N–H bonds lay 0.06 to 0.19 eV per atom below their measured enthalpies.", "The cohesive energy is relative to free atoms, and not to free molecules.", "An organic compound can lie far above the hull and still keep, since its bonds change only over high barriers.", "The groups are judged by their atoms' distances, and leave out bonds to metals.", "A label such as C1 counts that element's sites, in the structure's order.", "The formation energy is relative to graphite, H₂ molecules, O₂ molecules, N₂ molecules and solid Br₂.", "Our list of phases has no other structure of this formula, so none was compared.", "In a crystal of molecules, the gap in r²SCAN+rVV10 was typically 35 to 45% narrower than by G₀W₀ in our tests."], "structure": {"cell": {"a": 4.322, "b": 9.426, "c": 10.265, "alpha": 115.71, "beta": 95.29, "gamma": 90.12}, "sites": [["C", "2i", 0.0424, 0.3838, 0.1599], ["C", "2i", 0.0472, 0.4867, 0.7175], ["C", "2i", 0.0819, 0.8061, 0.3976], ["C", "2i", 0.0697, 0.7654, 0.8706], ["C", "2i", 0.2637, 0.7727, 0.772], ["C", "2i", 0.2785, 0.6031, 0.1742], ["C", "2i", 0.3433, 0.6383, 0.6543], ["H", "2i", 0.0098, 0.8689, 0.9636], ["H", "2i", -0.0309, 0.8022, 0.4867], ["H", "2i", 0.0526, 0.1254, 0.6483], ["H", "2i", 0.3157, 0.8602, 0.4378], ["H", "2i", 0.3531, 0.3813, 0.0041], ["H", "2i", 0.4988, 0.646, 0.5801], ["O", "2i", 0.4418, 0.6941, 0.1489], ["N", "2i", 0.1007, 0.6461, 0.2888], ["N", "2i", 0.2398, 0.4423, 0.0954], ["N", "2i", 0.2365, 0.4928, 0.6268], ["Br", "2i", 0.4242, 0.9721, 0.7981]], "relaxed_in": "r²SCAN+rVV10", "before_relaxation": {"source": "a measured one from the Crystallography Open Database", "space_group": "P-1", "cell": {"a": 4.415, "b": 9.6, "c": 10.533, "alpha": 116.25, "beta": 93.07, "gamma": 91.69}, "sites": [["C", "2i", 0.0416, 0.3829, 0.1601], ["C", "2i", 0.0521, 0.489, 0.72], ["C", "2i", 0.0591, 0.8018, 0.3877], ["C", "2i", 0.0682, 0.7635, 0.868], ["C", "2i", 0.2621, 0.7715, 0.7724], ["C", "2i", 0.2694, 0.6012, 0.1707], ["C", "2i", 0.3436, 0.6389, 0.6562], ["H", "2i", 0.0157, 0.8517, 0.9462], ["H", "2i", 0.0319, 0.804, 0.4784], ["H", "2i", 0.1141, 0.1577, 0.6406], ["H", "2i", 0.2387, 0.8643, 0.3945], ["H", "2i", 0.335, 0.397, 0.022], ["H", "2i", 0.4737, 0.6506, 0.5946], ["O", "2i", 0.4274, 0.6915, 0.1438], ["N", "2i", 0.0909, 0.6426, 0.2831], ["N", "2i", 0.2362, 0.4425, 0.0955], ["N", "2i", 0.241, 0.4941, 0.6298], ["Br", "2i", 0.4193, 0.969, 0.7967]]}}, "values": {"formation_energy_eV_per_atom": -0.164, "energy_above_hull_meV_per_atom": 230, "cohesive_energy_eV_per_atom": 4.98, "band_gap_eV": 3.1, "gap_is_direct": false, "least_direct_gap_eV": 3.16, "density_g_per_cm3": 2.02, "volume_Å3_per_atom": 10.41, "magnetic_order": "none", "covalent_groups_of_non_metals_per_formula_unit": {"C7H6BrN3O": 1}, "dimensions_of_bonding": 0, "is_polar": false, "nearest_neighbours_Å": {"H–N": 1.03, "C–H": 1.08, "C–O": 1.24, "C–N": 1.31, "C–C": 1.38, "C–Br": 1.9}, "neighbours": {"C1": "1 N at 1.37 Å and 2 C at 1.38 and 1.41 Å", "C2": "2 N at 1.31 and 1.38 Å and 1 C at 1.41 Å", "C3": "3 H at 1.09 Å and 1 N at 1.44 Å", "C4": "1 H at 1.08 Å and 2 C at 1.38 and 1.40 Å (C–C–C 115°)", "C5": "2 C at 1.39 and 1.40 Å (122° apart) and 1 Br at 1.90 Å", "C6": "1 O at 1.24 Å and 2 N at 1.37 and 1.38 Å", "C7": "1 H at 1.09 Å, 1 N at 1.35 Å and 1 C at 1.39 Å (N–C–C 122°)", "H1, H2, H3, H4 and H6": "1 C at 1.08 to 1.09 Å", "H5": "1 N at 1.03 Å, facing 1 O at 1.75 Å (N–H···O 171°)", "O": "1 C at 1.24 Å", "N1": "3 C (2 at 1.38 and 1 at 1.44 Å)", "N2": "1 H at 1.03 Å and 2 C at 1.37 Å (C–N–C 109°)", "N3": "2 C at 1.31 and 1.35 Å (115° apart)", "Br": "1 C at 1.90 Å"}, "lowest_mixture_of_other_formulas": [{"formula": "C", "share_of_atoms": 0.368}, {"formula": "NH4Br", "space_group": "P-43m", "share_of_atoms": 0.333, "formation_energy_eV_per_atom": -0.6, "structure_is_from": "the Materials Project"}, {"formula": "NH4HCO3", "space_group": "Pccn", "share_of_atoms": 0.139, "formation_energy_eV_per_atom": -0.965, "structure_is_from": "the Materials Project"}, {"formula": "N2", "space_group": "P4_2/mnm", "share_of_atoms": 0.083, "formation_energy_eV_per_atom": -0.047, "structure_is_from": "the Materials Project"}, {"formula": "NH4CH2O2N", "space_group": "Ibam", "share_of_atoms": 0.076, "formation_energy_eV_per_atom": -0.731, "structure_is_from": "the Materials Project"}], "energy_above_that_mixture_meV_per_atom": 230}, "measured": ["Measured at an unlisted temperature: a = 4.415 Å, b = 9.600 Å, c = 10.533 Å, α = 116.25°, β = 93.07° and γ = 91.69° (Acta Crystallographica E, 2010; COD 2225782). The relaxed volume is 6.1% smaller. In the measured cell, the relaxed fractional coordinates put every atom but H within 0.14 Å of its measured place, and every H within 0.57 Å. A measured place of H is often rough, above all where it was found with X-rays, which hardly see H and put it too near the atom that it is bonded to.", "Measured: volume 11.09 Å³/atom (293 K, diffraction)."], "notes_on_the_results": {"notes": ["Its volume ends 6% smaller than in the measured structure from which it began. The calculation leaves out thermal and zero-point expansion.", "The strongest bonds, judged by their lengths, form separate C₇H₆ON₃Br groups, and the shortest contact between those is H–O at 1.75 Å. Between atoms other than H it is O–N at 2.77 Å.", "No moments survive from a start with parallel spins.", "The band gap is indirect, from the zone-boundary point k = (0.5, 0, −0.5) to the zone-boundary point k = (0.5, 0, 0). The least direct gap lies at a point near k = (0.49, 0.02, −0.16). Here k is in the reciprocal axes of the conventional cell."]}, "run_times": {"relaxation_and_ground_state": ["The learned potential PET-MAD, first guess at the structure, which DFT may not use (36 atoms): 37 s on 4 vCPUs (AMD EPYC).", "r²SCAN+rVV10 single point, 2 runs (36 atoms, spin-polarised): 8 s (30 k-points) and 8 s (24 k-points) on 16 vCPUs (AMD EPYC).", "r²SCAN+rVV10 relaxation, 6 runs (36 atoms): from 8 s (36 k-points, 2 steps) to 32 s (30 k-points, 14 steps) on 16 vCPUs (AMD EPYC), summing to 2.0 min.", "r²SCAN+rVV10 single point with band energies, 3 runs (36 atoms, 36 k-points): from 8 s (bands at 15 k-points) to 13 s (bands at 73 k-points) on 16 vCPUs (AMD EPYC), summing to 34 s.", "Together these used 48 vCPU-minutes."]}}